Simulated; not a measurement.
{"formula": "Sr2Ir3Zn9", "space_group": "C2/c", "property": "orbital make-up of the electronic states", "method": {"name": "r²SCAN, with Löwdin's projections of the states", "program": "our DFT code", "known_error": "In our tests on 61 crystals, our DFT code and VASP agreed within 0.05 eV on a centre and 1 point on a share nine times in ten, but another choice of orbitals often changes a share by 10 to 60% of itself, and typically moves a centre by 0.1 eV, or by 0.3 for an early metal's d and 0.7 for a metal's p."}, "notes": ["Our DFT code projects the states on free atoms' orbitals, made orthogonal by Löwdin's method, and our own script averages over energy, so counts and shares are approximate.", "A shell's centre is the mean energy of the middle 80% of its filled states, over all its element's atoms, and its marks are the means around their 10% and 90% points. Its count includes its share of the bonds, so a formally empty shell has one too.", "In our tests against measurement (in arXiv:1505.05245 and arXiv:2007.11150), r²SCAN put the d states of Zn and Cd 1.6 to 3.2 eV too high.", "Energies are from the Fermi level, and states are counted down to −12 eV, or −17 for Zn 3d. A shell may have gaps between its marks, so its centre is a mean and needn't be a level. Weight in a distant band can pull a mark far out, and the centre too.", "Densities of states are of both spins, and are converged to about 5%, except beside narrow peaks and in dips. Those at the Fermi level are averaged over about 0.1 eV, so beside a steep edge they take in its tail.", "The empty d shell of Sr is projected on for the shares, and not for the counts.", "The d shell of Sr is wide enough to take in part of the neighbours' states, so its weight at the Fermi level can be too high.", "These states are calculated without spin–orbit coupling, which would split Ir 5d."], "caution": "Some of these results are doubtful; see the notes after them.", "structure": {"cell": {"a": 13.426, "b": 7.628, "c": 10.823, "beta": 116.94}, "sites": [["Sr", "8f", 0.174, 0.0887, 0.2454], ["Ir", "4c", 0.25, 0.25, 0], ["Ir", "8f", 0.0854, 0.2395, 0.5013], ["Zn", "4e", 0, 0.3581, 0.25], ["Zn", "8f", 0.0618, 0.0874, 0.9333], ["Zn", "8f", 0.084, 0.4179, 0.0067], ["Zn", "8f", 0.1024, 0.3023, 0.7474], ["Zn", "8f", 0.2255, 0.4185, 0.4448]], "relaxed_in": "r²SCAN", "starting_structure": "a calculated one from the Alexandria database"}, "values": {"filled_shells": {"Ir 5d": {"electrons_per_atom": 8.7, "centre_eV": -2.43, "lower_mark_eV": -4.7, "upper_mark_eV": -1.2}, "Zn 3d": {"electrons_per_atom": 10.0, "centre_eV": -7.42, "lower_mark_eV": -7.9, "upper_mark_eV": -7.0}}, "states_at_the_fermi_level_per_eV_per_atom": 0.43, "mean_states_per_eV_per_atom_in_ranges_from_the_fermi_level": {"−1.5 to 0 eV": 0.4, "−0.3 to 0 eV": 0.4, "0 to 0.3 eV": 0.48, "0 to 1.5 eV": 0.43}, "shares_at_the_fermi_level_percent": {"Ir 5d": 26, "Sr 4d": 21, "Zn 3d": 2, "the rest": 51}, "states_at_the_fermi_level_per_eV_per_atom_of_its_element": {"Sr 4d": 0.64, "Ir 5d": 0.53, "Zn 3d": 0.012}}, "ground_state": {"method": "r²SCAN", "program": "our DFT code", "energy_above_hull_meV_per_atom": 43, "magnetic_order": "none"}, "notes_on_the_results": {"notes": ["Within 1.5 eV of the Fermi level the density of states, per eV and atom and averaged over about 0.1 eV, is highest (0.65) at the lower end of that range. Within 1.5 eV of the Fermi level it is lowest (0.30) at the upper end of that range.", "The rest of the states lies in shells that aren't named, such as most elements' outer s, or in no orbital, as between the atoms. At the Fermi level it is so large that the named shells are a poor description. Most metals' empty p shells aren't projected on, so their neighbours' counts and shares take in part of that weight."]}, "run_times": {"this_property": ["Our DFT code, r²SCAN single point with density of states, 2 runs (28 atoms, 6×6×6 k-mesh, 10×10×10 k-mesh for the density of states): 8.0 to 11 min each on 16 vCPUs (Intel Xeon).", "Of these, the runs added for the analysis of the shells (methods run: r²SCAN) used 2.1 vCPU-hours.", "Of these, the runs added for the analysis of the Fermi level (methods run: r²SCAN) used 2.9 vCPU-hours.", "A calculation may also rest on runs that weren't added for it."]}}